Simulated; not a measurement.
{"formula": "Mg2RuH6", "space_group": "Fm-3m", "property": "surface energy and band edges", "of": {"face": "(3 3 1)", "termination": "2 H (out of MgH3), with MgH (out of MgH3) at 0.77 Å and Ru at 1.15 Å beneath it as cut"}, "method": {"name": "r²SCAN on a slab, with HSE06 for the band edges that are marked so", "program": "dft", "known_error": "In our tests on ten faces, ionisation energies were on average 0.4 eV off in HSE06 and 0.8 in r²SCAN, and up to 1.1 and 1.7 too low (MgO), and seven faces' affinities 0.3 and 0.4 eV off on average, and up to 0.9 and 1.2; the surface energy is untested."}, "notes": ["The band edges are the crystal's own, and leave out the face's states in the gap.", "The cut isn't flat, but goes round some atoms.", "The cut breaks 37.9 Mg–H (2.34 Å) bonds per nm², for the two new faces together.", "The slab is bare and stoichiometric. A learned potential (PET-OMat) chose its cut and starting positions, from which r²SCAN relaxed it, with its middle held. A reconstruction may have been missed.", "The remaining notes are on the crystal's structure and ground state.", "The gap in r²SCAN is typically 20 to 30% too narrow, by our tests."], "structure": {"cell": {"a": 6.605}, "sites": [["Mg", "8c", 0.25, 0.25, 0.25], ["Ru", "4a", 0, 0, 0], ["H", "24e", 0.2526, 0, 0]], "relaxed_in": "r²SCAN", "starting_structure": "a calculated one from the Materials Project", "slab": {"atoms": 99, "thickness_A": 16.7, "surface_cell": {"a": 4.67, "b": 10.44, "gamma": 77.1}}}, "values": {"surface_energy_J_per_m2": 0.73, "ionisation_energy_eV": 6.23, "electron_affinity_eV": 2.72, "ionisation_energy_hse06_eV": 6.91, "electron_affinity_hse06_eV": 2.38, "gap_at_face_eV": 2.96, "filled_surface_states_above_valence_top_eV": 0.54, "tensile_surface_stress_averaged_over_directions_N_per_m": 0.2, "outer_atoms_move_out_from_slab_middle_A": {"H": -0.02}}, "ground_state": {"method": "r²SCAN", "program": "dft", "energy_above_hull_meV_per_atom": 0, "magnetic_order": "none"}, "run_times": {"this_property": ["The learned potential PET-OMat, first guess at the structure, which DFT may not use (9 atoms): 6 s on 4 vCPUs (AMD EPYC).", "The learned potential PET-OMat, screening and relaxations of candidate slabs, 3 runs (at most 128 atoms): from 86 s (1 face) to 7.2 min (7 faces) on 16 vCPUs (AMD EPYC), summing to 13 min.", "r²SCAN relaxation in a fixed cell, 6 runs (cell with vacuum): from 6 s (27 atoms, 16 k-points, 5 steps) to 32 s (99 atoms, 8 k-points, 5 steps) on 16 vCPUs (AMD EPYC), summing to 99 s.", "r²SCAN single point, 7 runs: from 4 s (9 atoms, 175 k-points) to 24 s (45 atoms, 20 k-points, cell with vacuum) on 4 vCPUs (AMD EPYC), summing to 66 s.", "r²SCAN single point, 5 runs (cell with vacuum): from 7 s (45 atoms, 25 k-points) to 21 s (99 atoms, 10 k-points) on 16 vCPUs (AMD EPYC), summing to 67 s.", "r²SCAN single point with band energies, 3 runs (cell with vacuum): from 10 s (45 atoms, 25 k-points, bands at 14 k-points) to 34 s (99 atoms, 10 k-points, bands at 18 k-points) on 16 vCPUs, summing to 72 s.", "r²SCAN single point with band energies, 2 runs (9 atoms, bands at 1 k-point): 3 s (4×4×4 k-mesh) and 3 s (5×5×5 k-mesh) on 4 vCPUs (AMD EPYC).", "HSE06 single point with band energies (9 atoms, 4×4×4 k-mesh, bands at 1 k-point): 8 s on 16 vCPUs (AMD EPYC).", "HSE06 single point, 3 runs (cell with vacuum): from 14 s (27 atoms, 9 k-points) to 52 s (63 atoms, 9 k-points) on 16 vCPUs (AMD EPYC), summing to 83 s.", "Together these used 5.0 vCPU-hours.", "These runs were for 3 cuts of its faces together."]}}